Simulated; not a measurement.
{"formula": "Cs4PbBr6", "space_group": "R-3c", "property": "the electronic and static permittivities, Born charges and optical vibrations at Γ", "method": {"name": "the dielectric response, starting from the crystal as relaxed in PBE+D3", "program": "our DFT code", "run_in": "PBE+D3", "as_run": ["Our DFT code calculated the response to a field and the vibrations at Γ by perturbation theory in PBE+D3, for the relaxed crystal."], "by_quantity": ["birefringence: PBE+D3, of the electrons alone, at long wavelengths; in size", "refractive index: PBE+D3, of the electrons alone, at long wavelengths"], "in_general": "Perturbation theory gives the electronic permittivity and, except in most magnets, the Born charges. Where it can't take the ground state's functional, another stands in. Harmonic vibrations give the ions' part. Against measurements, r²SCAN's electronic permittivity was typically 5% off (HSE06's 2%), at worst 31% high or 66% low, and the top frequency 3%. Across 120 crystals, r²SCAN's static permittivity was typically 4% off below 20, and 21% above. Our DFT code gives the electrons' response and force constants. A repeat uses VASP. Our own scripts take slopes where runs give only forces or Berry phases, impose symmetry and sum rules, find the modes, and apply Gonze and Lee's formulas."}, "notes": ["Our DFT code calculated the response to a field and the vibrations at Γ by perturbation theory in PBE+D3, for the relaxed crystal."], "caution": "Some of these results are doubtful; see the notes after them.", "structure": {"cell": {"a": 13.729, "c": 17.326}, "sites": [["Cs", "6a", 0, 0, 0.25], ["Cs", "18e", 0.3765, 0, 0.25], ["Pb", "6b", 0, 0, 0], ["Br", "36f", 0.0301, 0.1942, 0.3979]], "relaxed_in": "PBE+D3", "starting_structure": "a measured one from the Crystallography Open Database"}, "values": {"electronic_permittivity": 3.11, "static_permittivity": 7.9, "refractive_index": 1.764, "birefringence": 0.013, "lowest_optical_vibration_at_Γ_in_cm⁻¹": 19, "highest_vibration_at_Γ_without_the_longitudinal_shift_in_cm⁻¹": 121, "highest_vibration_at_Γ_with_the_longitudinal_shift_in_cm⁻¹": 126}, "notes_on_the_results": {"notes": ["Electronic permittivity ε∞, with the ions held: 3.10 in the plane of a and b and 3.14 along c, with a mean of 3.11. Well below the gap and above the vibrations, the mean gives a refractive index of 1.764, and the birefringence is 0.013, with the higher index for a field along c.", "Born charges in e, as means over directions: Cs1 +1.24 (principal values +0.95, +0.95 and +1.81), Cs2 +1.32 (principal values +1.10, +1.26 and +1.59), Pb +2.97, Br −1.36 (principal values −2.08, −1.02 and −0.97).", "Static permittivity, with the ions free and the cell held: 7.87 in the plane of a and b and 7.98 along c, with a mean of 7.91. Of the 4.79 that the ions add to the mean, 1.15 comes from the vibration at 83 cm⁻¹ (kinetic energy 57% Br, 25% Cs and 18% Pb), 1.09 from that at 66 cm⁻¹ (59% Br and 34% Cs) and 1.00 from that at 89 cm⁻¹ (49% Pb and 46% Br). The lowest vibration that adds 0.1 or more is at 37 cm⁻¹ (62% Cs and 29% Br), and adds 0.10. The polar vibrations' mean frequency, weighted by what each adds and taken over inverse squares, is 66 cm⁻¹.", "Optical vibrations at Γ, without the longitudinal shift, run from 19 to 121 cm⁻¹, and number 63. The lowest one's kinetic energy is 66% Cs and 34% Br, and the highest one's 100% Br. With the field that a long polar wave brings, the highest frequency in any direction is 126 cm⁻¹, and that vibration's kinetic energy is 60% Br, 25% Pb and 15% Cs.", "The lowest frequency is too near zero to tell whether the crystal would distort, since for such a vibration a real one under 20 cm⁻¹ can't be told from an imaginary one."], "on_the_method": {"caveats": ["The lowest frequency is too near zero to tell whether the crystal would distort, since for such a vibration a real one under 20 cm⁻¹ can't be told from an imaginary one."]}}, "run_times": {"this_calculation": ["Our DFT code, PBE+D3 DFPT Γ-point phonons, permittivity and Born charges with their ground state (22 atoms, 3×3×3 k-mesh, 4×4×4 k-mesh for the field's response in a reduced basis): 3.5 min on 16 vCPUs (AMD EPYC)."]}}